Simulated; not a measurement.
{"formula": "BaSr2AlO4F", "space_group": "I4/mcm", "property": "point defect", "of": {"defect": "Sr vacancy"}, "method": {"name": "r²SCAN supercell at one k-point, searched from several starting structures in PBEsol, corrected for its size, and set against HSE06's band edges", "program": "VASP 6.6.1, with our DFT code for the band edges and the permittivity, and pydefect 0.10.1 for the correction", "known_error": "This sort of defect wasn't checked systematically, but donors' levels deeper than 0.1 eV were 0.4 eV from measured ones on average, and anion vacancies' 0.6 eV, and localised holes were up to 0.8 eV too deep; formation energies were 0.5 eV off for Schottky and Frenkel pairs, nearly all in halides, and a like calculation of neutral oxygen vacancies was 0.8 eV off."}, "notes": ["Charges from +2 to −2 were calculated, in a supercell of 72 atoms whose images lie 9.8 Å apart. There, at one mean-value k-point, away from Γ, VASP relaxed 33 defect structures with PBEsol, and then, with r²SCAN, the best at each charge that the defect held. A relaxation stops, often at its first step in the second functional, once it is predicted to gain under 4 meV more in the first or 8 meV in the second, and that gain is counted. One that runs out of steps may have up to 50 meV left. The size correction (after Kumagai and Oba) uses a static permittivity of 12.2 to 13.9 by axis.", "At a charge of 0 or above, the vacancy's holes can bond the anions around it in many ways. So further starting structures brought those anions together, or moved one towards the empty site. The most promising new structures, if any, were also relaxed in r²SCAN, and count where it finds them clearly lower. A still lower one isn't ruled out.", "The remaining notes are on the crystal's structure and ground state.", "The gap in r²SCAN is typically 20 to 30% too narrow, by our tests."], "caution": "Some of these results are doubtful; see the notes after them.", "values": {"host_band_gap_eV": 6.12, "stable_charges": [0, -1, -2], "further_charges_may_be_stable": true, "transition_levels": [{"charges": "0/-1", "above_valence_band_eV": null, "below_conduction_band_eV": null}, {"charges": "-1/-2", "above_valence_band_eV": 1.62, "below_conduction_band_eV": 4.49, "kind": "hole localised at the defect"}], "formation_energy_with_fermi_level_at_valence_band_top_eV": {"0": null, "-1": 3.67, "-2": 5.29}, "formation_energy_with_fermi_level_in_mid_gap_eV": -0.82, "growth_for_these_energies": {"favours_the_defect": "most", "chemical_potentials_from_elements_at_0_K_eV": {"Sr": -5.08}, "in_equilibrium_with": ["O₂ gas at 1000 K and 1 bar", "solid BaF₂ from the Materials Project", "solid Ba₂Al₃O₆F (structure by analogy)"]}, "opposite_growth": {"chemical_potentials_from_elements_at_0_K_eV": {"Sr": -0.17}, "in_equilibrium_with": ["solid SrF₂ from the Materials Project", "solid Ba₄Al₅ from the Materials Project", "solid Ba₁₃Sr₂ from Alexandria", "solid SrO from the Materials Project"], "adds_to_formation_energy_eV": 4.92}, "unpaired_electrons": {"-1": 1, "-2": 0}, "capture_of_a_carrier": {"charge_before": -1, "captures": "electron", "zero_phonon_line_eV": 4.49, "relaxation_energy_eV": 1.28, "mean_phonon_energy_meV": 56, "huang_rhys_factor": 22.9, "classical_barrier_to_nonradiative_capture_eV": 2.0, "emission_peak_if_radiative_eV": 3.21, "emission_width_at_300_K_eV": 0.71}}, "structure": {"cell": {"a": 6.901, "c": 11.206}, "sites": [["Ba", "4a", 0, 0, 0.25], ["Sr", "8h", 0.1688, 0.6688, 0], ["Al", "4b", 0, 0.5, 0.25], ["O", "16l", 0.1385, 0.6385, 0.3535], ["F", "4c", 0, 0, 0]], "relaxed_in": "r²SCAN", "starting_structure": "a calculated one from the Materials Cloud three-dimensional crystals database, as copied in the data set Massive Atomic Diversity"}, "ground_state": {"method": "r²SCAN", "program": "our DFT code", "energy_above_hull_meV_per_atom": 0, "magnetic_order": "none"}, "notes_on_the_results": {"notes": ["Aligned by the mean electrostatic potential, HSE06's valence-band top lies 0.78 eV below r²SCAN's, and its conduction-band bottom 0.18 eV above r²SCAN's, whose gap is 5.16 eV with the supercell's settings. Unless it is said below, a deep level stays put while those edges move, so its depth changes by that edge's shift.", "The level (0/−1) isn't given: a further hole may well be held like the one before it, but this method can't show how deeply. At the level (−1/−2) the hole is localised on a pair of O that were 2.69 Å apart. Its energy is taken from the orbital that it empties, in the distorted cell with that orbital filled, since r²SCAN would spread it out, and moves with the valence-band top from r²SCAN to HSE06. It isn't known whether the defect can turn positive.", "At a charge of −2, its 6 nearest O (at first 2.50 to 2.69 Å away) move about 0.15 Å outwards, and its 2 nearest F (at first 2.57 Å away) move about 0.1 Å outwards. At a charge of −1 the defect has the localised hole. It is shared by two O, which close from 2.69 to 2.37 Å and hold 56% and 36% of its orbital.", "At a charge of −1 the defect can capture an electron from the conduction-band bottom, which frees 4.49 eV. The atoms then move, by 2.9 amu^½ Å in mass-weighted distance, and give 1.28 eV to phonons, so the emission peaks at 3.21 eV. Of that relaxation, 0.36 eV is the correction for the cell's size, mostly for the ions' polarisation beyond it. The motion and its forces are only those within the cell. By the forces that set off that motion, the phonons' mean energy is 56 meV, and so the Huang–Rhys factor is 23. That makes the band 0.63 eV wide at half its height in the cold, and 0.71 eV at 300 K. The two states' parabolas cross 2.0 eV up, which is the classical barrier to capture without light. Any error in HSE06's gap passes into these energies. Stiff modes rule the phonons' mean energy, so the Huang–Rhys factor is a lower bound. The electron is taken from its band's edge, though by this method it first traps itself in this crystal, by perhaps 0.17 eV, which would lower the zero-phonon line by as much. In our tests in GaN, this method's emission peaks were 0.15 to 0.9 eV too low.", "These further numbers aren't settled. By r²SCAN's own states, at +2, +1, 0, −1 and −2, without the trapped one, (0/−2) lies 0.32 eV above the valence-band top, and the metastable (0/−1) lies 0.33 eV above the valence-band top. A carrier in a wide orbital is counted from its band edge there, and moves with it from r²SCAN to HSE06. The energy of so spread a hole depends on the cell. At its one k-point, the perfect crystal's highest filled level lies 0.12 eV below the valence-band top.", "By this method a hole also traps itself in the perfect crystal, by 0.69 eV, so no more than the rest of its depth binds it to the defect.", "These numbers aren't settled, and are only for information. With the Fermi level at the valence-band top, the formation energy came out at 3.52 eV or less at a charge of 0. A bound isn't a run's energy, but that of the next charge with a weakly bound carrier added.", "With the Fermi level at the valence-band top, the formation energy is 4.89 eV at a charge of +2 and 4.67 eV at +1. By these runs those charges are never stable, and in a larger cell the defect may not keep them.", "F₂ and O₂ are taken as no richer than at 1000 K and 1 bar, and all else is at 0 K. With the Fermi level less than 3.47 eV below the conduction-band bottom its energy is below zero, so it would form until it had pushed the Fermi level back.", "HSE06 often makes so wide a gap too narrow, by a few tenths of an eV or, in the widest, by over 2 eV, so levels may lie further from one edge or both than is given, and one just inside the true gap may be missed. The edges' error also passes into the formation energies of charged states, and of those with a shallow or localised carrier."]}, "run_times": {"this_property": ["Our DFT code, r²SCAN single point (18 atoms, 32 k-points): 8 s on 4 vCPUs (AMD EPYC).", "Our DFT code, HSE06 single point with band energies (18 atoms, 3×3×3 k-mesh, bands at 2 k-points): 40 s on 16 vCPUs (AMD EPYC).", "Our DFT code, r²SCAN single point with band energies (18 atoms, 75 k-points, bands at 4 k-points): 9 s on 4 vCPUs (AMD EPYC).", "Our DFT code, r²SCAN DFPT Γ-point phonons, permittivity and Born charges with their ground state (18 atoms, 32 k-points, further k-points of its own for the field's response): 32 s on 16 vCPUs (AMD EPYC).", "pydefect, finite-size charge corrections, 34 runs: 2 to 6 s each on 4 vCPUs, summing to 87 s.", "Its runs, timed or not, include those on the perfect crystal, and any on an element, but not those behind its hull of competing phases."]}}